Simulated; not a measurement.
{"formula": "SmFeSi", "space_group": "P4/nmm", "property": "altermagnetism and spin splitting", "method": {"name": "r²SCAN", "program": "our DFT code", "known_error": "Its classing of a given order agreed with a second analysis for all 137 antiferromagnets in our tests, so it is as sure as the calculated order and structure."}, "notes": ["In the calculated order, spins are opposed in half of the Fe–Fe pairs at 2.92 Å and in all at 4.12 Å. The real crystal's pattern can be another.", "The class leaves out the moments of the 4f electrons that are held in the core, and so holds only while those have no order of their own.", "The remaining notes are on the crystal's structure and ground state.", "Sm is calculated as trivalent, with its 4f electrons held in the core, so their moment and levels are left out. Its PAW file is pslibrary's, regenerated with an added f projector that was set by agreement with VASP.", "r²SCAN puts the magnetic metals Cr, Fe and Co too low in energy beside many of their compounds, so one that has been made can seem unstable, most of all where that element is among its competing phases.", "r²SCAN can give a metal moments that are too large, or that the real one lacks, and can choose the wrong order."], "caution": "The crystal's structure or ground state is in some doubt; see the notes after the results.", "values": {"is_altermagnet_without_4f_moments": false, "largest_spin_moment_within_a_sphere_without_4f_moments_μB": 2.41}, "structure": {"origin_choice": 2, "cell": {"a": 4.124, "c": 6.71}, "sites": [["Sm", "2c", 0.25, 0.25, 0.3228], ["Fe", "2a", 0.75, 0.25, 0], ["Si", "2c", 0.25, 0.25, 0.8117]], "relaxed_in": "r²SCAN", "starting_structure": "a calculated one from the Materials Project"}, "ground_state": {"method": "r²SCAN", "program": "our DFT code", "energy_above_hull_meV_per_atom": 62, "magnetic_order_without_4f_moments": "antiferromagnetic"}, "notes_on_the_results": {"notes": ["It isn't an altermagnet, since a translation takes one spin's atoms to the other's, which makes the two spins' bands the same at every k-point. None of the orders that were searched is one.", "The remaining notes are on the crystal's structure and ground state.", "In its magnetic order, a distortion strains the crystal by up to 0.7%, which is averaged out in the structure that is given."]}}